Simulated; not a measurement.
{"formula": "CaLaPd2Ge4", "space_group": "Amm2", "property": "electric field gradients and quadrupole couplings", "method": {"name": "r²SCAN", "program": "our DFT code", "known_error": "In our tests on 74 crystals, 83 quadrupole couplings of various elements lay typically 10% from the measured ones, and within 25% four times in five, though small ones can be far off."}, "notes": ["The gradients are for atoms at rest. Vzz is the tensor's principal value of largest size. A coupling is the size of eQVzz/h, for the isotope's tabulated quadrupole moment Q (Stone, IAEA, INDC(NDS)-0833, 2021). A site's number counts its element's sites in the structure's order."], "caution": "Some of these results are doubtful; see the notes after them.", "structure": {"cell": {"a": 4.252, "b": 4.369, "c": 17.894}, "sites": [["Ca", "2a", 0, 0, 0], ["La", "2b", 0.5, 0, 0.2138], ["Pd", "2a", 0, 0, 0.7804], ["Pd", "2b", 0.5, 0, 0.4292], ["Ge", "2a", 0, 0, 0.3559], ["Ge", "2a", 0, 0, 0.6428], ["Ge", "2b", 0.5, 0, 0.5664], ["Ge", "2b", 0.5, 0, 0.8571]], "relaxed_in": "r²SCAN", "starting_structure": "a calculated one from the Open Quantum Materials Database"}, "values": {"sites": {"Ca": {"Vzz_1e21_V_per_m2": 0.96, "asymmetry": 0.33, "isotope": "43Ca", "quadrupole_coupling_size_MHz": 0.944, "highest_NQR_line_MHz": 0.2}, "La": {"Vzz_1e21_V_per_m2": 5.91, "asymmetry": 0.61, "Vzz_axis": "along c", "isotope": "139La", "quadrupole_coupling_size_MHz": 29.4, "highest_NQR_line_MHz": 6.06}, "Pd1": {"Vzz_1e21_V_per_m2": 2.99, "asymmetry": 0.63, "isotope": "105Pd", "quadrupole_coupling_size_MHz": 47.8, "highest_NQR_line_MHz": 13.4}, "Pd2": {"Vzz_1e21_V_per_m2": -3.52, "asymmetry": 0.58, "isotope": "105Pd", "quadrupole_coupling_size_MHz": 56.2, "highest_NQR_line_MHz": 15.9}, "Ge1": {"Vzz_1e21_V_per_m2": -10.0, "asymmetry": 0.52, "isotope": "73Ge", "quadrupole_coupling_size_MHz": 47.6, "highest_NQR_line_MHz": 7.76}, "Ge2": {"Vzz_1e21_V_per_m2": 6.39, "asymmetry": 0.12, "isotope": "73Ge", "quadrupole_coupling_size_MHz": 30.3, "highest_NQR_line_MHz": 5.04}, "Ge3": {"Vzz_1e21_V_per_m2": 7.79, "asymmetry": 0.24, "isotope": "73Ge", "quadrupole_coupling_size_MHz": 36.9, "highest_NQR_line_MHz": 6.13}, "Ge4": {"Vzz_1e21_V_per_m2": -9.83, "asymmetry": 0.07, "isotope": "73Ge", "quadrupole_coupling_size_MHz": 46.6, "highest_NQR_line_MHz": 7.76}}}, "ground_state": {"method": "r²SCAN", "program": "our DFT code", "energy_above_hull_meV_per_atom": 40, "magnetic_order": "none"}, "notes_on_the_results": {"notes": ["The gradient at Pd1 and Pd2 is what is left of large parts that cancel. In our repeats of gradients over 0.3 × 10²¹ V/m² that passed our other checks, our DFT code's and VASP's sizes differed by over a quarter at 3 of 36 sites of Pd and 12 of 55 of Pt.", "At Ca, Pd1, Pd2, Ge1, Ge2, Ge3 and Ge4, a coarser mesh of k-points may change the gradient by up to a quarter, or by 0.04 × 10²¹ V/m² where it is small."]}, "run_times": {"this_property": ["Our DFT code, r²SCAN single point with electric field gradients, 2 runs (8 atoms): 19 s (1,152 k-points) and 35 s (2,560 k-points) on 16 vCPUs (AMD EPYC)."]}}